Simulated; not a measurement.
{"formula": "GaZrTe", "space_group": "P4/nmm", "property": "relaxed structure and formation energy", "method": {"name": "r²SCAN", "program": "dft", "known_error": "On compounds other than oxides and halides in our tests, it missed measured formation enthalpies by 0.06 eV per atom and volumes by 1.6% on average. Its competing phases and elements may have used any of our builds. Put on one zero, their energies agreed within 0.13 meV per atom in nine of ten, but about one magnetic run in fifty ended in another state."}, "notes": ["A learned potential took the relaxation's first steps, and DFT finished it. No distortion of lower symmetry was looked for, except any that an order of spins or orbitals brings, so the crystal may be unstable against one.", "The values with spin–orbit coupling rest on a further run, with no atom moved. All the others leave it out.", "The hull is built from a list of measured and predicted phases of these elements, in the same method. Most of those were relaxed by a learned potential and then loosely by DFT, which in a few left the potential's cell as it was.", "In our tests the cohesive energies of 22 transition metals missed by 0.4 eV per atom on average, and a compound carries its elements' errors in proportion.", "The states at the Fermi level are averaged over about 0.1 eV.", "Our list of phases has no other structure of this formula, so none was compared."], "structure": {"origin_choice": 2, "cell": {"a": 3.873, "c": 8.8}, "sites": [["Ga", "2a", 0.75, 0.25, 0], ["Zr", "2c", 0.25, 0.25, 0.2541], ["Te", "2c", 0.25, 0.25, 0.6282]], "relaxed_in": "r²SCAN", "before_relaxation": {"source": "a calculated one from the Alexandria database", "space_group": "P4/nmm", "origin_choice": 2, "cell": {"a": 3.891, "c": 8.781}, "sites": [["Ga", "2a", 0.75, 0.25, 0], ["Zr", "2c", 0.25, 0.25, 0.256], ["Te", "2c", 0.25, 0.25, 0.626]]}}, "values": {"formation_energy_eV_per_atom": -0.769, "energy_above_hull_meV_per_atom": 85, "cohesive_energy_eV_per_atom": 4.37, "band_gap_eV": 0.0, "states_at_fermi_level_per_eV_per_atom": 0.42, "unenhanced_sommerfeld_coefficient_mJ_per_K2_per_mol_of_atoms": 0.99, "density_g_per_cm3": 7.26, "volume_Å3_per_atom": 22.0, "magnetic_order": "none", "formation_energy_with_spin_orbit_eV_per_atom": -0.765, "band_gap_with_spin_orbit_eV": 0.0, "states_at_fermi_level_with_spin_orbit_per_eV_per_atom": 0.42, "dimensions_of_bonding": 3, "is_polar": false, "nearest_neighbours_Å": {"Ga–Ga": 2.74, "Zr–Te": 2.93}, "neighbours": {"Ga": "4 Ga at 2.74 Å and 4 Zr at 2.96 Å", "Zr": "5 Te (4 at 2.93 and 1 at 3.29 Å) and 4 Ga at 2.96 Å", "Te": "5 Zr (4 at 2.93 and 1 at 3.29 Å)"}, "shortest_distances_of_other_pairs_Å": {"Zr–Zr": 3.87}, "lowest_mixture_of_other_formulas": [{"formula": "ZrGa2", "space_group": "Imma", "share_of_atoms": 0.5, "formation_energy_eV_per_atom": -0.642, "structure_is_from": "our own calculations"}, {"formula": "ZrTe2", "space_group": "P-3m1", "share_of_atoms": 0.5, "formation_energy_eV_per_atom": -1.065, "structure_is_from": "the Materials Project"}], "energy_above_that_mixture_meV_per_atom": 85}, "notes_on_the_results": {"notes": ["Through its 5 Te, Zr shares edges with 8 Zr, and corners with 4 Zr (Zr–Te–Zr 139°). That count leaves out Ga.", "The formation energy is relative to α-Ga, ω-Zr (lower in r²SCAN than its usual form) and trigonal Te.", "The ZrGa₂ in the mixture lies 26 meV per atom below a measured form, which is in space group Cmmm (COD 1522709).", "No lower state came from starting with parallel or opposed spins."]}, "run_times": {"relaxation_and_ground_state": ["The learned potential PET-MAD, first guess at the structure, which DFT may not use (6 atoms): 13 s on 4 vCPUs (AMD EPYC).", "r²SCAN single point, 10 runs: from 10 s (6 atoms, 256 k-points, spin-polarised, light settings) to 28 s (12 atoms, 128 k-points, spin-polarised, light settings) on 4 vCPUs (Intel Xeon), summing to 2.8 min.", "r²SCAN single point (12 atoms, 128 k-points, spin-polarised, light settings): 8 s on 16 vCPUs (Intel Xeon).", "r²SCAN relaxation (6 atoms, 294 k-points, 5 steps): 16 s on 4 vCPUs (Intel Xeon).", "r²SCAN relaxation (6 atoms, 648 k-points, 5 steps): 7 s on 16 vCPUs (Intel Xeon).", "r²SCAN single point with band energies (6 atoms, 300 k-points, bands at 164 k-points): 18 s on 4 vCPUs (Intel Xeon).", "r²SCAN single point with density of states (6 atoms, 128 k-points, 1,024-point k-mesh for the density of states): 16 s on 4 vCPUs (Intel Xeon).", "r²SCAN+SOC single point with density of states (6 atoms, 128 k-points, 1,024-point k-mesh for the density of states): 17 s on 16 vCPUs (Intel Xeon).", "Together these used 24 vCPU-minutes."]}}